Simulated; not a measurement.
{"formula": "AgPbBrCl2", "space_group": "P2_1/m", "property": "electric field gradients and quadrupole couplings", "method": {"name": "r²SCAN+rVV10", "program": "dft", "known_error": "In our tests on 74 crystals, 83 quadrupole couplings of various elements lay typically 10% from the measured ones, and within 25% four times in five, though small ones can be far off."}, "notes": ["The gradients are for atoms at rest. Vzz is the tensor's principal value of largest size. A coupling is the size of eQVzz/h, for the isotope's tabulated quadrupole moment Q (Stone, IAEA, INDC(NDS)-0833, 2021). A site's number counts its element's sites in the structure's order.", "Spin–orbit coupling is left out, which can move the gradients at and beside Pb. In our tests it moved some heavy elements' by next to nothing, and Bi's in Bi₂Se₃ by over half.", "We haven't compared a gradient at Pb with measurement, so the known error doesn't cover it.", "The remaining notes are on the crystal's structure and ground state.", "r²SCAN+rVV10 puts Cu's and Ag's filled d levels too high, so such a compound's gap is typically 1 to 2 eV too narrow, and can close.", "With spin–orbit coupling a gap in r²SCAN+rVV10 is usually too narrow, so it needn't be nearer the real one than the gap without."], "caution": "Some of these results are doubtful; see the notes after them.", "values": {"sites": {"Ag": {"Vzz_1e21_V_per_m2": -6.68, "asymmetry": 0.73}, "Pb": {"Vzz_1e21_V_per_m2": 5.01, "asymmetry": 0.9}, "Br": {"Vzz_1e21_V_per_m2": -13.1, "asymmetry": 0.34, "isotope": "79Br", "quadrupole_coupling_size_MHz": 98.1, "highest_NQR_line_MHz": 50.0}, "Cl1": {"Vzz_1e21_V_per_m2": 3.6, "asymmetry": 0.36, "Vzz_axis": "at 16° to its shortest bond (to Pb)", "isotope": "35Cl", "quadrupole_coupling_size_MHz": 7.12, "highest_NQR_line_MHz": 3.63}, "Cl2": {"Vzz_1e21_V_per_m2": -4.06, "asymmetry": 0.49, "Vzz_axis": "at 67° to its shortest bond (to Ag)", "isotope": "35Cl", "quadrupole_coupling_size_MHz": 8.02, "highest_NQR_line_MHz": 4.17}}}, "structure": {"cell": {"a": 7.405, "b": 4.176, "c": 8.564, "beta": 91.47}, "sites": [["Ag", "2e", 0.0779, 0.25, 0.383], ["Pb", "2e", 0.3636, 0.25, 0.7962], ["Br", "2e", 0.7139, 0.25, 0.523], ["Cl", "2e", 0.3745, 0.25, 0.1252], ["Cl", "2e", 0.8866, 0.25, 0.1332]], "relaxed_in": "r²SCAN+rVV10", "starting_structure": "a calculated one from the Alexandria database"}, "ground_state": {"method": "r²SCAN+rVV10", "program": "dft", "energy_above_hull_meV_per_atom": 52, "magnetic_order": "none"}, "notes_on_the_results": {"notes": ["By Löwdin's projections, Cl1's p orbital along the axis of Vzz holds 1.76 electrons, and the two across it 1.84 each on average; Cl2's p orbital along the axis of Vzz holds 1.86 electrons, and the two across it 1.80 each on average. These counts move charge from anions to cations, so they compare only between sites with like neighbours, and to about 0.03 electron. In our tests an imbalance of under 0.2 electron followed the gradient poorly.", "Where the asymmetry is near 1, Vzz's sign and axis say little.", "The remaining notes are on the crystal's structure and ground state.", "The crystal's relaxation moved far from the starting structure."]}, "run_times": {"this_property": ["r²SCAN+rVV10 single point with electric field gradients (10 atoms, 150 k-points): 12 s on 16 vCPUs (Intel Xeon).", "r²SCAN+rVV10 single point (10 atoms, 150 k-points): 13 s on 16 vCPUs (Intel Xeon).", "Together these used 6.7 vCPU-minutes."]}}